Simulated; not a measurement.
{"formula": "AgAlF5", "space_group": "Immm", "property": "band gap and magnetic moments under pressure", "method": {"name": "r²SCAN, from cells of slightly less and more volume with the shape and atoms relaxed, at 0 K", "program": "dft", "known_error": "In our tests of r²SCAN on nine mostly stiff crystals without moments, the gap's dE/d ln V was on average 1.0 eV from the measured one and its dE/dP 7 meV per GPa, though a soft crystal's error per GPa can be many times that, and those tests say nothing of a magnet's slopes."}, "notes": ["The remaining notes are on the crystal's structure and ground state.", "r²SCAN can choose the wrong magnetic order, or give one to a crystal that really has none."], "caution": "Some of these results are doubtful; see the notes after them.", "values": {"gap_slope_with_pressure_meV_per_GPa": null, "gap_slope_with_log_volume_eV": null, "least_direct_gap_slope_with_log_volume_eV": null, "log_moment_slope_with_log_volume": null, "hydrostatic_bulk_modulus_GPa": null}, "structure": {"cell": {"a": 3.649, "b": 6.439, "c": 7.669}, "sites": [["Ag", "2a", 0, 0, 0], ["Al", "2c", 0.5, 0.5, 0], ["F", "2d", 0.5, 0, 0.5], ["F", "4h", 0, 0.279, 0.5], ["F", "4i", 0, 0, 0.2656]], "relaxed_in": "r²SCAN", "starting_structure": "a calculated one from the Alexandria database"}, "ground_state": {"method": "r²SCAN", "program": "dft", "energy_above_hull_meV_per_atom": 61, "band_gap_eV": 0.8, "magnetic_order": "antiferromagnetic"}, "notes_on_the_results": {"notes": ["Under pressure the cell has a strain that costs next to nothing, so no slope is given.", "Its elastic constants didn't settle whether the structure is mechanically stable, and these results are for it with its symmetry kept.", "The remaining notes are on the crystal's structure and ground state.", "Without a U, the gap in r²SCAN of a compound with moments on an open d shell can be several times too narrow."]}, "run_times": {"this_property": ["r²SCAN relaxation in a fixed cell, 5 runs (14 atoms, 243 k-points, spin-polarised): from 14 s (3 steps) to 25 s (4 steps) on 16 vCPUs (AMD EPYC), summing to 93 s."]}}